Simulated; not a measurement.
{"formula": "Am3Si2B6O16", "space_group": "P-1", "property": "magnetic ordering temperature, exchange couplings and magnons", "method": {"name": "r²SCAN fit to collinear orders' energies, with a classical Monte Carlo", "program": "The DFT code and UppASD 6.0.2", "known_error": "Our tests had too few crystals with such spins to give its error."}, "notes": ["These values belong to the calculated collinear order, which may well not be the real one, and another order would have others.", "The couplings are from the energies of collinear orders, with the relaxed crystal held. 27 runs were made, in cells of up to 54 atoms. The k-meshes have 36 to 60 points.", "The Curie–Weiss temperature is much rougher than an ordering temperature, and can have the wrong sign where couplings compete.", "With the same couplings, quantum spins S would have mean-field and Curie–Weiss temperatures (S + 1)/S times as large as these classical ones.", "An element's sites are numbered as they come in the structure.", "The remaining notes are on the crystal's structure and ground state.", "Nearly all the compounds of Am from which the hull is built are copies of like elements' compounds, so a missing competing phase is likelier than usual.", "A partly filled 5f shell has several states in r²SCAN, and a calculation can end in one that is up to 0.1 eV per atom above the lowest, with another gap and another ranking of the magnetic orders. In our tests against measurement, r²SCAN bound trivalent americium too weakly, by about 0.8 eV for each Am atom, and tetravalent by 0.4. So it can make americium divalent where it really isn't.", "The ground state's moments on americium are the spins alone, without the orbital moments that spin–orbit coupling brings. In trivalent americium, the usual kind, the orbital moment cancels the spin, so americium may really have no moment.", "r²SCAN puts the filled 5f levels of americium too high and the empty ones too low, so the real gap may be much wider than r²SCAN's, as it was by 1.5 to 2 eV in our tests of three dioxides.", "The ground state's two gaps alone don't show whether spin–orbit coupling has inverted the bands.", "With spin–orbit coupling a gap in r²SCAN is usually too narrow, unless the bands are inverted, so it needn't be nearer the real one than the gap without.", "r²SCAN can choose the wrong magnetic order, or give one to a crystal that really has none."], "caution": "The crystal's structure or ground state is in some doubt; see the notes after the results.", "structure": {"cell": {"a": 4.966, "b": 7.347, "c": 8.359, "alpha": 76.5, "beta": 77.63, "gamma": 89.41}, "sites": [["Am", "1a", 0, 0, 0], ["Am", "2i", 0.0963, 0.591, 0.7499], ["Si", "2i", 0.2882, 0.1851, 0.5539], ["B", "2i", 0.2793, 0.7455, 0.3071], ["B", "2i", 0.4687, 0.3115, 0.9631], ["B", "2i", 0.4685, 0.0872, 0.2473], ["O", "2i", 0.0216, 0.2979, 0.6211], ["O", "2i", 0.194, 0.3252, 0.9872], ["O", "2i", 0.2781, 0.1776, 0.363], ["O", "2i", 0.2869, 0.9788, 0.6806], ["O", "2i", 0.3354, 0.9365, 0.2052], ["O", "2i", 0.3599, 0.6143, 0.1955], ["O", "2i", 0.4024, 0.7724, 0.9079], ["O", "2i", 0.4264, 0.7069, 0.4463]], "relaxed_in": "r²SCAN", "starting_structure": "a guess, made by putting other elements into another crystal's structure, with its cell estimated from like compounds, by learned potentials and a fit to DFT's volumes"}, "values": {"curie_temperature_K": null}, "ground_state": {"method": "r²SCAN", "program": "dft", "energy_above_hull_meV_per_atom": 22, "magnetic_order": "ferromagnetic", "kind_of_order_is_decided_in_this_method": false}, "notes_on_the_results": {"notes": ["Because of the f moments of Am, none of the figures below is given as a value.", "They are fitted to E = −Σ J e·e over pairs of unit vectors, so a positive J favours parallel spins. There are 16 couplings, out to 7.3 Å, which take in those of longer bonds. Of the couplings, 1 is too small to tell from none, and taken as none. The fit has no separate term for 3 bonds within that reach, the shortest at 6.38 Å, so their couplings are either missing or taken in by others. The fit misses the energies by 0.01 meV per spin, where those energies span 3.3 meV per spin. The spins are Am1 7.0 and Am2 7.0 μB, by the orders' net moments. Spin–orbit coupling is left out, and the functional describes the f moments of Am badly, so what follows may be far from the truth. One of the orders lies 0.13 meV per spin below the calculated order.", "The chief couplings in meV, each with the first atom's number of such neighbours: Am2–Am2 −1.61 (1 at 3.99 Å), +0.07 (1 at 4.95 Å), +0.19 (2 at 4.97 Å), +0.16 (1 at 5.54 Å), +0.18 (1 at 6.31 Å), +0.06 (1 at 7.16 Å), +0.05 (2 at 7.35 Å); Am1–Am2 +1.44 (2 at 4.01 Å), +0.30 (2 at 4.34 Å), +0.12 (2 at 6.39 Å), +0.17 (2 at 6.40 Å), +0.14 (2 at 6.54 Å), +0.02 (2 at 6.92 Å); Am1–Am1 +0.22 (2 at 4.97 Å), +0.03 (2 at 7.35 Å).", "All of one atom's couplings add up to: Am1 +4.89, Am2 +1.53 meV.", "Cooled in UppASD, the model ends in a spiral with a period of about 24 Å, 0.29 meV per spin below this order. That gain is 18.0% of the cooled state's energy. In that state the Am2–Am2 pairs at 3.99 Å that are parallel in this order have a mean cosine of −0.54, and the Am1–Am2 pairs at 4.34 Å that are parallel in this order have a mean cosine of −0.07.", "In a classical Monte Carlo (UppASD) the cooled state orders at 5.1 K, against 13 K in mean field. That state isn't the collinear order that was calculated. The Curie–Weiss temperature is +10 K for these classical spins.", "The remaining notes are on the crystal's structure and ground state.", "One compound that might be among its lowest competing phases, Am₃Si₂O₇(BO₃) (structure by analogy, space group Pbca, with 128 atoms in its primitive cell), went uncalculated, so the energy above the hull may be too low.", "The magnetic order is undecided, since the lowest states are too close to rank with confidence.", "The gap depends on the order: in r²SCAN and on the same k-points, another state, with opposed spins and no net moment, has a gap that is 0.22 eV wider."]}, "run_times": {"this_property": ["r²SCAN single point, 27 runs (spin-polarised): from 30 s to 4.2 min (both of those: 54 atoms, 36 k-points) on 16 vCPUs, summing to 54 min.", "UppASD, classical Heisenberg Monte Carlo temperature scan with the model's ground state (3 spins and 23 couplings per cell, supercells of some thousands of spins): 30 s on 16 vCPUs (AMD EPYC).", "Together these used 15 vCPU-hours."]}}